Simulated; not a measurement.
{"formula": "V2P4S13", "space_group": "P-1", "property": "surface energy and band edges", "of": {"face": "(0 0 1)", "termination": "P, with S at 0.24 Å and 2 S at 0.71 Å beneath it as cut"}, "method": {"name": "r²SCAN+rVV10 on a slab, with HSE06 for the band edges that are marked so", "program": "dft", "known_error": "Magnets with a gap are untested, and on ten faces of other crystals ionisation energies were on average 0.8 eV too low in r²SCAN and 0.4 eV off in HSE06, and up to 1.7 and 1.1 too low."}, "notes": ["Layers, chains or molecules can stay where the learned potential left them, with forces under the limit, so the outer atoms' moves are unsure.", "The moments are sizes, for each element's outermost atoms, however deep those lie. Each is within a sphere whose radius is about 0.4 of its atom's shortest bond, so a change in that bond at the face changes the value by that alone.", "The cut breaks 2.4 P–S (2.00 Å) and 2.4 V–S (2.55 Å) bonds per nm², for the two new faces together.", "The slab's atoms weren't shaken in DFT, so any distortion that orders the orbitals at the face may have been missed. In our tests with a U on six faces whose ions have a choice of orbitals, shaking lowered two surface energies, by 12 and 23%.", "The slab is bare and stoichiometric. A learned potential (PET-OMat) chose its cut and starting positions, from which r²SCAN+rVV10 relaxed it, with its middle held. A reconstruction may have been missed.", "The remaining notes are on the crystal's structure and ground state.", "Without a U, the gap in r²SCAN+rVV10 of a compound with moments on an open d shell can be several times too narrow.", "r²SCAN+rVV10 can choose the wrong magnetic order, or give one to a crystal that really has none."], "caution": "Some of these results are doubtful; see the notes after them.", "structure": {"cell": {"a": 9.112, "b": 9.717, "c": 11.637, "alpha": 72.34, "beta": 69.34, "gamma": 69.78}, "sites": [["V", "2i", 0.1021, 0.0034, 0.1122], ["V", "2i", 0.3953, 0.4976, 0.3889], ["P", "2i", 0.0027, 0.257, 0.8937], ["P", "2i", 0.2594, 0.4286, 0.2228], ["P", "2i", 0.2761, 0.0659, 0.2523], ["P", "2i", 0.3744, 0.7677, 0.4789], ["S", "2i", 0.0263, 0.1788, 0.7432], ["S", "2i", 0.0363, 0.1344, 0.2849], ["S", "2i", 0.0747, 0.5069, 0.1284], ["S", "2i", 0.1547, 0.8464, 0.9587], ["S", "2i", 0.1739, 0.3904, 0.408], ["S", "2i", 0.1962, 0.7069, 0.456], ["S", "2i", 0.2062, 0.2066, 0.9434], ["S", "2i", 0.3591, 0.999, 0.4155], ["S", "2i", 0.3679, 0.9133, 0.1431], ["S", "2i", 0.3809, 0.7335, 0.6552], ["S", "2i", 0.4006, 0.2339, 0.1472], ["S", "2i", 0.4164, 0.5551, 0.1672], ["S", "2i", 0.4126, 0.3674, 0.612]], "relaxed_in": "r²SCAN+rVV10", "starting_structure": "a measured one from the Crystallography Open Database", "slab": {"atoms": 114, "thickness_A": 32.0, "surface_cell": {"a": 9.11, "b": 9.72, "gamma": 69.8}}}, "values": {"surface_energy_J_per_m2": 0.4, "ionisation_energy_eV": 5.68, "electron_affinity_eV": 4.88, "ionisation_energy_hse06_eV": 6.59, "electron_affinity_hse06_eV": 4.21, "gap_at_face_eV": 0.81, "tensile_surface_stress_averaged_over_directions_N_per_m": 0.3, "outer_atoms_move_out_from_slab_middle_A": {"P": 0.03}, "moment_within_spheres_of_topmost_atoms_μB": {"V": 0.06}, "their_moment_within_spheres_in_the_crystal_μB": {"V": 1.7}}, "ground_state": {"method": "r²SCAN+rVV10", "program": "dft", "energy_above_hull_meV_per_atom": 0, "magnetic_order": "ferrimagnetic"}, "notes_on_the_results": {"notes": ["Relaxing moves S atoms by up to 1.4 Å, so the values are of a face that has rearranged, and may no longer end as it was cut.", "The slab was started in the crystal's magnetic order, and no other was tried at the face. Some V atoms near a face lost over 1.5 μB. That may be real, but the run may also have settled in a higher state, which would make its values false.", "Another cut of this face gives 0.26 J/m².", "The remaining notes are on the crystal's structure and ground state.", "Its opposed V moments are equal, as in an antiferromagnet, and it counts as ferrimagnetic only because no symmetry relates their sites."]}, "run_times": {"this_property": ["The learned potential PET-OMat, first guess at the structure, which DFT may not use (38 atoms): 18 s on 4 vCPUs (Intel Xeon).", "The learned potential PET-OMat, screening and relaxations of candidate slabs, 4 runs: from 87 s (at most 96 atoms, 1 face) to 11 min (at most 200 atoms, 6 faces) on 16 vCPUs (AMD EPYC), summing to 19 min.", "r²SCAN+rVV10 relaxation in a fixed cell, 10 runs (spin-polarised, cell with vacuum): from 2.2 min (114 atoms, 6 k-points, 2 steps) to 4.2 min (114 atoms, 9 k-points, 6 steps) on 16 vCPUs (AMD EPYC), summing to 34 min.", "r²SCAN+rVV10 single point, 18 runs (spin-polarised): from 32 s (76 atoms, 2 k-points, cell with vacuum) to 3.6 min (114 atoms, 12 k-points, cell with vacuum) on 16 vCPUs (AMD EPYC), summing to 34 min.", "r²SCAN+rVV10 single point with band energies, 7 runs (spin-polarised): from 17 s (38 atoms, 12 k-points, bands at 1 k-point) to 8.2 min (114 atoms, 12 k-points, bands at 14 k-points, cell with vacuum) on 16 vCPUs (AMD EPYC), summing to 33 min.", "HSE06 single point with band energies (38 atoms, 8 k-points, bands at 1 k-point, spin-polarised): 67 s on 32 vCPUs (AMD EPYC).", "HSE06 single point, 4 runs (76 atoms, spin-polarised, cell with vacuum): from 54 min (2 k-points) to 3.6 h (4 k-points) on 32 vCPUs (AMD EPYC), summing to 8.0 h.", "HSE06 single point, unfinished (76 atoms, 4 k-points, spin-polarised, cell with vacuum): 5.0 h on 32 vCPUs (AMD EPYC).", "Together these used 448 vCPU-hours.", "These runs were for 5 cuts of its faces together."]}}